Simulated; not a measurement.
{"material": "amorphous Tm₀.₉Ga₀.₁O₁.₅ on GaN", "family": "amorphous insulators on GaN and silicon carbide", "design": {"channel": "GaN", "host": "Tm", "guest": "Ga", "share": 0.1, "nitrogen": 0}, "what": "one periodic stack of amorphous Tm₀.₉Ga₀.₁O₁.₅ and GaN(0001), with two interfaces", "formula": "Ga124Tm38H18N120O72", "method": "Quenched from the melt with the learned potential PET-MAD, and partly relaxed in r²SCAN (our DFT code) with the channel's inner planes held. The barriers use this stack's line-up, HSE06 edges for the channel, and dielectric-dependent PBE0 edges for the vibrating glass. The channel is two mirrored halves, whose backs are capped with hydrogen and face each other across a gap.", "check_against_measurements": {"summary": "Barriers for holes were compared with 18 photoemission values from three groups, mostly of simple oxides on GaN. A change of insulator within one group's values was 0.63 eV off, against 1.03 eV for predicting no change, but among the metal oxides alone it was hardly better than predicting no change. Barriers for electrons failed the same check (1.6 eV off, no better than no change), and oxynitrides, the interface's own dipole and the other properties are unchecked.", "properties": {"barrier for holes": {"bar": "missed, with an error in a change of 0.63 eV, where 0.5 was allowed and predicting no change gives 1.03", "least_change_taken_as_resolved": "0.65 eV"}}, "failed": {"barrier for electrons": "an error in a change of 1.63 eV, against a bar of 0.50 and 1.60 for predicting no change"}}, "known_limit": "Against 12 measured cases on GaN and SiC, ten of this method's conduction edges were within about 0.8 eV, as often high as low. MgO's was about 3 eV too low, and that of an oxide of Al and Ti 1.5 eV too high. So a change in the barrier for electrons between insulators was no better than predicting none. Where our DFT code holds a lanthanide's 4f shell in the core, it uses pslibrary's PAW files with an added f projector. That projector was set by agreement with VASP, so a repeat in VASP isn't wholly independent.", "caveats": ["The learned potential treated Tm as Lu. DFT has Tm with its 4f shell in the core, so the edges leave out any 4f levels.", "By our own rule, a cell is partly crystallised if its cations' strongest Bragg peak is over half a perfect crystal's. Glassy ones have 0.15 to 0.4 of it, and some lie between.", "The hybrid's gaps of these glasses can miss those of real films by about 2 eV either way. Silica's is 9.9 eV against a measured 8.9 (Afanas'ev and Stesmans, 2000), and MgO's barriers on GaN are 2.3 eV for holes and 0.1 for electrons, against a measured 1.2 and 2.8 (Supardan and colleagues, 2019)."], "quench_ps": 13.8, "partly_crystallised": false, "strongest_bragg_peak_of_the_cations": 0.364, "barriers_ev": {"electrons": 0.98, "holes": 1.528}, "r2scan_gap_at_one_k_point_ev": 2.389, "largest_force_left_ev_angstrom": 0.096, "structure_from_learned_potential": {"lattice_angstrom": [[9.567, 5.524, 0.0], [-9.567, 5.524, 0.0], [0.0, 0.0, 45.038]], "sites_fractional": [["Ga", 0.9993, 0.5088, 0.6222], ["Ga", 0.1652, 0.8368, 0.6218], ["Ga", 0.9991, 0.0109, 0.6217], ["Ga", 0.1654, 0.3385, 0.6216], ["Ga", 0.3306, 0.6737, 0.6228], ["Ga", 0.3305, 0.1755, 0.6228], ["Ga", 0.5024, 0.5061, 0.6246], ["Ga", 0.6662, 0.8373, 0.6247], ["Ga", 0.4993, 0.0059, 0.6212], ["Ga", 0.6648, 0.3383, 0.6217], ["Ga", 0.8286, 0.6714, 0.6213], ["Ga", 0.83, 0.17, 0.6226], ["N", 0.1657, 0.6719, 0.6078], ["N", 0.3311, 0.0061, 0.6089], ["N", 0.1655, 0.1737, 0.6074], ["N", 0.3341, 0.5067, 0.6097], ["N", 0.4994, 0.8377, 0.609], ["N", 0.4983, 0.3393, 0.6087], ["N", 0.6638, 0.6717, 0.6083], ["N", 0.8292, 0.0034, 0.6086], ["N", 0.665, 0.1714, 0.6078], ["N", 0.8325, 0.5065, 0.6081], ["N", 0.9984, 0.8395, 0.6092], ["N", 0.9982, 0.3395, 0.6089], ["Ga", 0.1668, 0.6671, 0.5648], ["Ga", 0.3331, 0.001, 0.5653], ["Ga", 0.1668, 0.1675, 0.5647], ["Ga", 0.3341, 0.501, 0.5658], ["Ga", 0.5004, 0.8335, 0.5655], ["Ga", 0.4996, 0.3344, 0.5654], ["Ga", 0.6657, 0.6672, 0.5653], ["Ga", 0.8322, 0.9999, 0.5654], ["Ga", 0.6668, 0.1673, 0.5648], ["Ga", 0.8334, 0.5007, 0.5649], ["Ga", 0.9998, 0.8341, 0.5653], ["Ga", 0.9997, 0.3339, 0.5653], ["N", 0.0, 0.5, 0.5511], ["N", 0.1667, 0.8333, 0.5511], ["N", 0.0, 0.0, 0.5511], ["N", 0.1667, 0.3333, 0.5511], ["N", 0.3333, 0.6667, 0.5511], ["N", 0.3333, 0.1667, 0.5511], ["N", 0.5, 0.5, 0.5511], ["N", 0.6667, 0.8333, 0.5511], ["N", 0.5, 0.0, 0.5511], ["N", 0.6667, 0.3333, 0.5511], ["N", 0.8333, 0.6667, 0.5511], ["N", 0.8333, 0.1667, 0.5511], ["Ga", 0.0, 0.5, 0.5076], ["Ga", 0.1667, 0.8333, 0.5076], ["Ga", 0.0, 0.0, 0.5076], ["Ga", 0.1667, 0.3333, 0.5076], ["Ga", 0.3333, 0.6667, 0.5076], ["Ga", 0.3333, 0.1667, 0.5076], ["Ga", 0.5, 0.5, 0.5076], ["Ga", 0.6667, 0.8333, 0.5076], ["Ga", 0.5, 0.0, 0.5076], ["Ga", 0.6667, 0.3333, 0.5076], ["Ga", 0.8333, 0.6667, 0.5076], ["Ga", 0.8333, 0.1667, 0.5076], ["N", 0.1667, 0.6667, 0.4934], ["N", 0.3333, 1.0, 0.4934], ["N", 0.1667, 0.1667, 0.4934], ["N", 0.3333, 0.5, 0.4934], ["N", 0.5, 0.8333, 0.4934], ["N", 0.5, 0.3333, 0.4934], ["N", 0.6667, 0.6667, 0.4934], ["N", 0.8333, 1.0, 0.4934], ["N", 0.6667, 0.1667, 0.4934], ["N", 0.8333, 0.5, 0.4934], ["N", 0.0, 0.8333, 0.4934], ["N", 1.0, 0.3333, 0.4934], ["Ga", 0.1667, 0.6667, 0.45], ["Ga", 0.3333, 1.0, 0.45], ["Ga", 0.1667, 0.1667, 0.45], ["Ga", 0.3333, 0.5, 0.45], ["Ga", 0.5, 0.8333, 0.45], ["Ga", 0.5, 0.3333, 0.45], ["Ga", 0.6667, 0.6667, 0.45], ["Ga", 0.8333, 1.0, 0.45], ["Ga", 0.6667, 0.1667, 0.45], ["Ga", 0.8333, 0.5, 0.45], ["Ga", 0.0, 0.8333, 0.45], ["Ga", 1.0, 0.3333, 0.45], ["N", 0.0, 0.5, 0.4358], ["N", 0.1667, 0.8333, 0.4358], ["N", 0.0, 0.0, 0.4358], ["N", 0.1667, 0.3333, 0.4358], ["N", 0.3333, 0.6667, 0.4358], ["N", 0.3333, 0.1667, 0.4358], ["N", 0.5, 0.5, 0.4358], ["N", 0.6667, 0.8333, 0.4358], ["N", 0.5, 0.0, 0.4358], ["N", 0.6667, 0.3333, 0.4358], ["N", 0.8333, 0.6667, 0.4358], ["N", 0.8333, 0.1667, 0.4358], ["Ga", 0.0, 0.5, 0.3923], ["Ga", 0.1667, 0.8333, 0.3923], ["Ga", 0.0, 0.0, 0.3923], ["Ga", 0.1667, 0.3333, 0.3923], ["Ga", 0.3333, 0.6667, 0.3923], ["Ga", 0.3333, 0.1667, 0.3923], ["Ga", 0.5, 0.5, 0.3923], ["Ga", 0.6667, 0.8333, 0.3923], ["Ga", 0.5, 0.0, 0.3923], ["Ga", 0.6667, 0.3333, 0.3923], ["Ga", 0.8333, 0.6667, 0.3923], ["Ga", 0.8333, 0.1667, 0.3923], ["N", 0.1667, 0.6667, 0.3781], ["N", 0.3333, 1.0, 0.3781], ["N", 0.1667, 0.1667, 0.3781], ["N", 0.3333, 0.5, 0.3781], ["N", 0.5, 0.8333, 0.3781], ["N", 0.5, 0.3333, 0.3781], ["N", 0.6667, 0.6667, 0.3781], ["N", 0.8333, 1.0, 0.3781], ["N", 0.6667, 0.1667, 0.3781], ["N", 0.8333, 0.5, 0.3781], ["N", 0.0, 0.8333, 0.3781], ["N", 1.0, 0.3333, 0.3781], ["H", 0.3333, 1.0, 0.3555], ["H", 0.1667, 0.1667, 0.3555], ["H", 0.3333, 0.5, 0.3555], ["H", 0.5, 0.8333, 0.3555], ["H", 0.6667, 0.6667, 0.3555], ["H", 0.6667, 0.1667, 0.3555], ["H", 0.8333, 0.5, 0.3555], ["H", 0.0, 0.8333, 0.3555], ["H", 1.0, 0.3333, 0.3555], ["Ga", 0.995, 0.4931, 0.9993], ["Ga", 0.1751, 0.8309, 0.0011], ["Ga", 0.0001, 0.9939, 0.0005], ["Ga", 0.1683, 0.3252, 0.0001], ["Ga", 0.3317, 0.6555, 0.0011], ["Ga", 0.3375, 0.1614, 0.0017], ["Ga", 0.5062, 0.4919, 0.0007], ["Ga", 0.6605, 0.8225, 0.9999], ["Ga", 0.503, 0.9991, 0.0002], ["Ga", 0.6684, 0.3274, 0.0015], ["Ga", 0.8382, 0.6667, 0.0], ["Ga", 0.8327, 0.162, 0.9979], ["N", 0.1643, 0.6565, 0.0141], ["N", 0.3376, 0.9966, 0.0157], ["N", 0.1674, 0.1596, 0.0145], ["N", 0.3369, 0.4916, 0.0143], ["N", 0.4968, 0.8276, 0.0139], ["N", 0.5027, 0.3268, 0.0156], ["N", 0.6701, 0.6632, 0.0146], ["N", 0.8305, 0.9943, 0.0127], ["N", 0.6706, 0.1621, 0.0146], ["N", 0.8333, 0.4974, 0.0144], ["N", 0.0056, 0.831, 0.0143], ["N", 0.9996, 0.3277, 0.013], ["Ga", 0.166, 0.6649, 0.0576], ["Ga", 0.3341, 0.9997, 0.0583], ["Ga", 0.1668, 0.1658, 0.0578], ["Ga", 0.334, 0.4987, 0.0577], ["Ga", 0.4997, 0.833, 0.0575], ["Ga", 0.5005, 0.3327, 0.0583], ["Ga", 0.6673, 0.6664, 0.0578], ["Ga", 0.8328, 0.9997, 0.057], ["Ga", 0.6674, 0.166, 0.0578], ["Ga", 0.8336, 0.5, 0.0577], ["Ga", 0.0008, 0.8331, 0.0577], ["Ga", 0.9996, 0.3325, 0.057], ["N", 0.0, 0.5, 0.0719], ["N", 0.1667, 0.8333, 0.0719], ["N", 0.0, 0.0, 0.0719], ["N", 0.1667, 0.3333, 0.0719], ["N", 0.3333, 0.6667, 0.0719], ["N", 0.3333, 0.1667, 0.0719], ["N", 0.5, 0.5, 0.0719], ["N", 0.6667, 0.8333, 0.0719], ["N", 0.5, 0.0, 0.0719], ["N", 0.6667, 0.3333, 0.0719], ["N", 0.8333, 0.6667, 0.0719], ["N", 0.8333, 0.1667, 0.0719], ["Ga", 0.0, 0.5, 0.1153], ["Ga", 0.1667, 0.8333, 0.1153], ["Ga", 0.0, 0.0, 0.1153], ["Ga", 0.1667, 0.3333, 0.1153], ["Ga", 0.3333, 0.6667, 0.1153], ["Ga", 0.3333, 0.1667, 0.1153], ["Ga", 0.5, 0.5, 0.1153], ["Ga", 0.6667, 0.8333, 0.1153], ["Ga", 0.5, 0.0, 0.1153], ["Ga", 0.6667, 0.3333, 0.1153], ["Ga", 0.8333, 0.6667, 0.1153], ["Ga", 0.8333, 0.1667, 0.1153], ["N", 0.1667, 0.6667, 0.1295], ["N", 0.3333, 1.0, 0.1295], ["N", 0.1667, 0.1667, 0.1295], ["N", 0.3333, 0.5, 0.1295], ["N", 0.5, 0.8333, 0.1295], ["N", 0.5, 0.3333, 0.1295], ["N", 0.6667, 0.6667, 0.1295], ["N", 0.8333, 1.0, 0.1295], ["N", 0.6667, 0.1667, 0.1295], ["N", 0.8333, 0.5, 0.1295], ["N", 0.0, 0.8333, 0.1295], ["N", 1.0, 0.3333, 0.1295], ["Ga", 0.1667, 0.6667, 0.173], ["Ga", 0.3333, 1.0, 0.173], ["Ga", 0.1667, 0.1667, 0.173], ["Ga", 0.3333, 0.5, 0.173], ["Ga", 0.5, 0.8333, 0.173], ["Ga", 0.5, 0.3333, 0.173], ["Ga", 0.6667, 0.6667, 0.173], ["Ga", 0.8333, 1.0, 0.173], ["Ga", 0.6667, 0.1667, 0.173], ["Ga", 0.8333, 0.5, 0.173], ["Ga", 0.0, 0.8333, 0.173], ["Ga", 1.0, 0.3333, 0.173], ["N", 0.0, 0.5, 0.1872], ["N", 0.1667, 0.8333, 0.1872], ["N", 0.0, 0.0, 0.1872], ["N", 0.1667, 0.3333, 0.1872], ["N", 0.3333, 0.6667, 0.1872], ["N", 0.3333, 0.1667, 0.1872], ["N", 0.5, 0.5, 0.1872], ["N", 0.6667, 0.8333, 0.1872], ["N", 0.5, 0.0, 0.1872], ["N", 0.6667, 0.3333, 0.1872], ["N", 0.8333, 0.6667, 0.1872], ["N", 0.8333, 0.1667, 0.1872], ["Ga", 0.0, 0.5, 0.2307], ["Ga", 0.1667, 0.8333, 0.2307], ["Ga", 0.0, 0.0, 0.2307], ["Ga", 0.1667, 0.3333, 0.2307], ["Ga", 0.3333, 0.6667, 0.2307], ["Ga", 0.3333, 0.1667, 0.2307], ["Ga", 0.5, 0.5, 0.2307], ["Ga", 0.6667, 0.8333, 0.2307], ["Ga", 0.5, 0.0, 0.2307], ["Ga", 0.6667, 0.3333, 0.2307], ["Ga", 0.8333, 0.6667, 0.2307], ["Ga", 0.8333, 0.1667, 0.2307], ["N", 0.1667, 0.6667, 0.2449], ["N", 0.3333, 1.0, 0.2449], ["N", 0.1667, 0.1667, 0.2449], ["N", 0.3333, 0.5, 0.2449], ["N", 0.5, 0.8333, 0.2449], ["N", 0.5, 0.3333, 0.2449], ["N", 0.6667, 0.6667, 0.2449], ["N", 0.8333, 1.0, 0.2449], ["N", 0.6667, 0.1667, 0.2449], ["N", 0.8333, 0.5, 0.2449], ["N", 0.0, 0.8333, 0.2449], ["N", 1.0, 0.3333, 0.2449], ["H", 0.3333, 1.0, 0.2675], ["H", 0.1667, 0.1667, 0.2675], ["H", 0.3333, 0.5, 0.2675], ["H", 0.5, 0.8333, 0.2675], ["H", 0.6667, 0.6667, 0.2675], ["H", 0.6667, 0.1667, 0.2675], ["H", 0.8333, 0.5, 0.2675], ["H", 0.0, 0.8333, 0.2675], ["H", 1.0, 0.3333, 0.2675], ["O", 0.0396, 0.1355, 0.8985], ["Tm", 0.0421, 0.7316, 0.9316], ["Tm", 0.6634, 0.6791, 0.697], ["O", 0.4297, 0.984, 0.9], ["Tm", 0.4843, 0.038, 0.7509], ["O", 0.4893, 0.1734, 0.7146], ["O", 0.3489, 0.16, 0.961], ["O", 0.0091, 0.6938, 0.712], ["O", 0.8327, 0.3551, 0.7133], ["O", 0.5157, 0.7734, 0.9012], ["O", 0.3311, 0.3148, 0.8371], ["O", 0.6828, 0.1915, 0.7651], ["O", 0.0344, 0.9703, 0.7861], ["O", 0.6787, 0.3175, 0.9603], ["O", 0.1626, 0.3432, 0.6633], ["O", 0.1525, 0.0009, 0.7141], ["Tm", 0.1465, 0.4631, 0.9343], ["O", 0.4912, 0.4606, 0.7843], ["Tm", 0.7125, 0.5042, 0.9346], ["O", 0.2657, 0.5809, 0.7851], ["Tm", 0.6611, 0.1544, 0.8121], ["O", 0.16, 0.8331, 0.6635], ["O", 0.0082, 0.2154, 0.7212], ["Tm", 0.4995, 0.1639, 0.9316], ["Tm", 0.0202, 0.3904, 0.8162], ["Tm", 0.657, 0.6969, 0.8675], ["O", 0.1908, 0.6705, 0.9131], ["Tm", 0.1567, 0.1799, 0.6929], ["Tm", 0.378, 0.8249, 0.9366], ["O", 0.9739, 0.4766, 0.957], ["O", 0.6506, 0.5146, 0.8468], ["Ga", 0.1655, 0.6901, 0.6927], ["O", 0.2753, 0.7998, 0.8493], ["O", 0.8379, 0.0551, 0.7853], ["Tm", 0.3002, 0.0271, 0.8708], ["O", 0.4072, 0.1669, 0.7705], ["Tm", 0.6785, 0.88, 0.8095], ["O", 0.5162, 0.9277, 0.7911], ["Tm", 0.3271, 0.0191, 0.6867], ["O", 0.6836, 0.003, 0.8458], ["Tm", 0.8296, 0.0364, 0.7374], ["O", 0.5409, 0.4861, 0.9608], ["O", 0.9907, 0.9914, 0.9591], ["Tm", 0.3085, 0.7729, 0.8025], ["Tm", 0.4682, 0.3382, 0.7397], ["O", 0.6833, 0.3689, 0.8025], ["Tm", 0.0413, 0.8391, 0.7503], ["O", 0.1626, 0.531, 0.7111], ["Tm", 0.0116, 0.7976, 0.8159], ["O", 0.4975, 0.0126, 0.6626], ["O", 0.6571, 0.8289, 0.6654], ["Tm", 0.4836, 0.8751, 0.8669], ["O", 0.3314, 0.6326, 0.9598], ["O", 0.3003, 0.4595, 0.9067], ["O", 0.3292, 0.1961, 0.8978], ["O", 0.0107, 0.1812, 0.8393], ["Ga", 0.0243, 0.117, 0.8011], ["O", 0.8181, 0.6781, 0.6631], ["O", 0.1883, 0.4792, 0.8479], ["O", 0.2109, 0.8273, 0.9616], ["Tm", 0.8065, 0.4133, 0.7583], ["Tm", 0.1165, 0.608, 0.8702], ["O", 0.9814, 0.4129, 0.7718], ["Tm", 0.219, 0.307, 0.874], ["O", 0.0063, 0.0286, 0.6622], ["O", 0.1761, 0.8284, 0.7839], ["O", 0.5091, 0.5225, 0.6654], ["O", 0.8172, 0.8945, 0.8902], ["Tm", 0.1816, 0.1442, 0.9365], ["O", 0.6407, 0.0112, 0.7194], ["Tm", 0.8202, 0.514, 0.6888], ["O", 0.9159, 0.5958, 0.8948], ["Tm", 0.6632, 0.1832, 0.6888], ["O", 0.1657, 0.3097, 0.9595], ["O", 0.697, 0.3149, 0.9061], ["O", 0.8624, 0.6733, 0.9591], ["O", 0.3177, 0.6828, 0.6644], ["Tm", 0.352, 0.4943, 0.8145], ["Ga", 0.8321, 0.3139, 0.9354], ["Tm", 0.6996, 0.5717, 0.8016], ["O", 0.83, 0.2876, 0.8425], ["O", 0.5022, 0.7071, 0.8345], ["Tm", 0.987, 0.8549, 0.684], ["O", 0.6443, 0.805, 0.9588], ["Tm", 0.4994, 0.8449, 0.6905], ["O", 0.9626, 0.3414, 0.903], ["Tm", 0.7818, 0.4417, 0.8637], ["O", 0.8515, 0.8594, 0.7212], ["O", 0.8834, 0.6555, 0.7762], ["Tm", 0.4555, 0.265, 0.8114], ["Tm", 0.8718, 0.1571, 0.8722], ["O", 0.1157, 0.9255, 0.9089], ["O", 0.6742, 0.4993, 0.7241], ["O", 0.9787, 0.579, 0.8339], ["Tm", 0.9923, 0.3494, 0.6865], ["O", 0.4901, 0.6757, 0.7152], ["O", 0.3254, 0.8529, 0.7143], ["Tm", 0.8132, 0.9641, 0.9374], ["O", 0.6757, 0.3472, 0.662], ["O", 0.512, 0.0129, 0.9592], ["Ga", 0.0041, 0.9585, 0.8836], ["O", 0.3107, 0.1765, 0.6633], ["Tm", 0.1572, 0.4185, 0.7512], ["Tm", 0.4838, 0.6021, 0.9322], ["O", 0.4749, 0.1132, 0.8377], ["O", 0.3013, 0.358, 0.7219], ["O", 0.0951, 0.9535, 0.8501], ["O", 0.7883, 0.7761, 0.8239], ["O", 0.8245, 0.1559, 0.9544], ["O", 0.6252, 0.5784, 0.9046], ["Tm", 0.3376, 0.5156, 0.6877], ["O", 0.8269, 0.1833, 0.663], ["O", 0.1461, 0.3014, 0.7905], ["O", 0.0036, 0.529, 0.6636]]}, "structure_after_r2scan": {"lattice_angstrom": [[9.567, 5.524, 0.0], [-9.567, 5.524, 0.0], [0.0, 0.0, 45.038]], "sites_fractional": [["Ga", 0.9994, 0.5072, 0.6223], ["Ga", 0.1652, 0.8348, 0.6218], ["Ga", 0.999, 0.0098, 0.6218], ["Ga", 0.1658, 0.3369, 0.6217], ["Ga", 0.3307, 0.6723, 0.6231], ["Ga", 0.3307, 0.1739, 0.6229], ["Ga", 0.5026, 0.5046, 0.6248], ["Ga", 0.6662, 0.8353, 0.625], ["Ga", 0.4997, 0.0041, 0.6216], ["Ga", 0.6647, 0.3363, 0.6219], ["Ga", 0.8279, 0.6694, 0.6214], ["Ga", 0.8294, 0.1679, 0.6228], ["N", 0.1659, 0.6703, 0.6078], ["N", 0.3314, 0.0045, 0.609], ["N", 0.1658, 0.1725, 0.6074], ["N", 0.3343, 0.5055, 0.6097], ["N", 0.4996, 0.8362, 0.6092], ["N", 0.4985, 0.3379, 0.6088], ["N", 0.6638, 0.6703, 0.6084], ["N", 0.829, 0.0018, 0.6087], ["N", 0.665, 0.1698, 0.6079], ["N", 0.8325, 0.5048, 0.6082], ["N", 0.9983, 0.8381, 0.6093], ["N", 0.9981, 0.3377, 0.609], ["Ga", 0.1669, 0.667, 0.5649], ["Ga", 0.3333, 0.001, 0.5655], ["Ga", 0.1668, 0.1675, 0.5648], ["Ga", 0.3342, 0.501, 0.566], ["Ga", 0.5005, 0.8335, 0.5658], ["Ga", 0.4997, 0.3343, 0.5656], ["Ga", 0.6656, 0.6671, 0.5655], ["Ga", 0.832, 0.9997, 0.5655], ["Ga", 0.6667, 0.1671, 0.565], ["Ga", 0.8333, 0.5006, 0.5651], ["Ga", 0.9997, 0.834, 0.5655], ["Ga", 0.9996, 0.3337, 0.5655], ["N", 0.0, 0.5, 0.5511], ["N", 0.1667, 0.8333, 0.5511], ["N", 0.0, 0.0, 0.5511], ["N", 0.1667, 0.3333, 0.5511], ["N", 0.3333, 0.6667, 0.5511], ["N", 0.3333, 0.1667, 0.5511], ["N", 0.5, 0.5, 0.5511], ["N", 0.6667, 0.8333, 0.5511], ["N", 0.5, 0.0, 0.5511], ["N", 0.6667, 0.3333, 0.5511], ["N", 0.8333, 0.6667, 0.5511], ["N", 0.8333, 0.1667, 0.5511], ["Ga", 0.0, 0.5, 0.5076], ["Ga", 0.1667, 0.8333, 0.5076], ["Ga", 0.0, 0.0, 0.5076], ["Ga", 0.1667, 0.3333, 0.5076], ["Ga", 0.3333, 0.6667, 0.5076], ["Ga", 0.3333, 0.1667, 0.5076], ["Ga", 0.5, 0.5, 0.5076], ["Ga", 0.6667, 0.8333, 0.5076], ["Ga", 0.5, 0.0, 0.5076], ["Ga", 0.6667, 0.3333, 0.5076], ["Ga", 0.8333, 0.6667, 0.5076], ["Ga", 0.8333, 0.1667, 0.5076], ["N", 0.1667, 0.6667, 0.4934], ["N", 0.3333, 1.0, 0.4934], ["N", 0.1667, 0.1667, 0.4934], ["N", 0.3333, 0.5, 0.4934], ["N", 0.5, 0.8333, 0.4934], ["N", 0.5, 0.3333, 0.4934], ["N", 0.6667, 0.6667, 0.4934], ["N", 0.8333, 1.0, 0.4934], ["N", 0.6667, 0.1667, 0.4934], ["N", 0.8333, 0.5, 0.4934], ["N", 0.0, 0.8333, 0.4934], ["N", 1.0, 0.3333, 0.4934], ["Ga", 0.1667, 0.6667, 0.45], ["Ga", 0.3333, 1.0, 0.45], ["Ga", 0.1667, 0.1667, 0.45], ["Ga", 0.3333, 0.5, 0.45], ["Ga", 0.5, 0.8333, 0.45], ["Ga", 0.5, 0.3333, 0.45], ["Ga", 0.6667, 0.6667, 0.45], ["Ga", 0.8333, 1.0, 0.45], ["Ga", 0.6667, 0.1667, 0.45], ["Ga", 0.8333, 0.5, 0.45], ["Ga", 0.0, 0.8333, 0.45], ["Ga", 1.0, 0.3333, 0.45], ["N", 0.0, 0.5, 0.4358], ["N", 0.1667, 0.8333, 0.4358], ["N", 0.0, 0.0, 0.4358], ["N", 0.1667, 0.3333, 0.4358], ["N", 0.3333, 0.6667, 0.4358], ["N", 0.3333, 0.1667, 0.4358], ["N", 0.5, 0.5, 0.4358], ["N", 0.6667, 0.8333, 0.4358], ["N", 0.5, 0.0, 0.4358], ["N", 0.6667, 0.3333, 0.4358], ["N", 0.8333, 0.6667, 0.4358], ["N", 0.8333, 0.1667, 0.4358], ["Ga", 0.0, 0.5, 0.3923], ["Ga", 0.1667, 0.8333, 0.3923], ["Ga", 0.0, 0.0, 0.3923], ["Ga", 0.1667, 0.3333, 0.3923], ["Ga", 0.3333, 0.6667, 0.3923], ["Ga", 0.3333, 0.1667, 0.3923], ["Ga", 0.5, 0.5, 0.3923], ["Ga", 0.6667, 0.8333, 0.3923], ["Ga", 0.5, 0.0, 0.3923], ["Ga", 0.6667, 0.3333, 0.3923], ["Ga", 0.8333, 0.6667, 0.3923], ["Ga", 0.8333, 0.1667, 0.3923], ["N", 0.1667, 0.6667, 0.3781], ["N", 0.3333, 1.0, 0.3781], ["N", 0.1667, 0.1667, 0.3781], ["N", 0.3333, 0.5, 0.3781], ["N", 0.5, 0.8333, 0.3781], ["N", 0.5, 0.3333, 0.3781], ["N", 0.6667, 0.6667, 0.3781], ["N", 0.8333, 1.0, 0.3781], ["N", 0.6667, 0.1667, 0.3781], ["N", 0.8333, 0.5, 0.3781], ["N", 0.0, 0.8333, 0.3781], ["N", 1.0, 0.3333, 0.3781], ["H", 0.3333, 1.0, 0.3555], ["H", 0.1667, 0.1667, 0.3555], ["H", 0.3333, 0.5, 0.3555], ["H", 0.5, 0.8333, 0.3555], ["H", 0.6667, 0.6667, 0.3555], ["H", 0.6667, 0.1667, 0.3555], ["H", 0.8333, 0.5, 0.3555], ["H", 0.0, 0.8333, 0.3555], ["H", 1.0, 0.3333, 0.3555], ["Ga", 0.994, 0.4936, 0.9994], ["Ga", 0.1752, 0.8314, 0.0012], ["Ga", 0.9997, 0.9939, 0.0006], ["Ga", 0.1681, 0.3259, 0.0005], ["Ga", 0.3317, 0.6562, 0.0013], ["Ga", 0.3369, 0.1617, 0.0021], ["Ga", 0.5069, 0.4923, 0.0004], ["Ga", 0.66, 0.8233, 0.0003], ["Ga", 0.5027, 0.0005, 0.0002], ["Ga", 0.6678, 0.328, 0.0011], ["Ga", 0.838, 0.6671, 0.0001], ["Ga", 0.8325, 0.1628, 0.9978], ["N", 0.1639, 0.6566, 0.0142], ["N", 0.3375, 0.9971, 0.0159], ["N", 0.1667, 0.1597, 0.0148], ["N", 0.3376, 0.4923, 0.0144], ["N", 0.4964, 0.8286, 0.0141], ["N", 0.5029, 0.3274, 0.0156], ["N", 0.6702, 0.664, 0.0147], ["N", 0.8304, 0.9953, 0.0128], ["N", 0.671, 0.1634, 0.0146], ["N", 0.8326, 0.4977, 0.0145], ["N", 0.0057, 0.8313, 0.0144], ["N", 0.9991, 0.3282, 0.0131], ["Ga", 0.1659, 0.6649, 0.0575], ["Ga", 0.3341, 0.9997, 0.0583], ["Ga", 0.1667, 0.1658, 0.0578], ["Ga", 0.3341, 0.4988, 0.0576], ["Ga", 0.4995, 0.8332, 0.0575], ["Ga", 0.5006, 0.3329, 0.0582], ["Ga", 0.6673, 0.6664, 0.0577], ["Ga", 0.8327, 1.0, 0.0569], ["Ga", 0.6675, 0.1662, 0.0576], ["Ga", 0.8334, 0.5, 0.0576], ["Ga", 0.0008, 0.8331, 0.0576], ["Ga", 0.9994, 0.3325, 0.057], ["N", 0.0, 0.5, 0.0719], ["N", 0.1667, 0.8333, 0.0719], ["N", 0.0, 0.0, 0.0719], ["N", 0.1667, 0.3333, 0.0719], ["N", 0.3333, 0.6667, 0.0719], ["N", 0.3333, 0.1667, 0.0719], ["N", 0.5, 0.5, 0.0719], ["N", 0.6667, 0.8333, 0.0719], ["N", 0.5, 0.0, 0.0719], ["N", 0.6667, 0.3333, 0.0719], ["N", 0.8333, 0.6667, 0.0719], ["N", 0.8333, 0.1667, 0.0719], ["Ga", 0.0, 0.5, 0.1153], ["Ga", 0.1667, 0.8333, 0.1153], ["Ga", 0.0, 0.0, 0.1153], ["Ga", 0.1667, 0.3333, 0.1153], ["Ga", 0.3333, 0.6667, 0.1153], ["Ga", 0.3333, 0.1667, 0.1153], ["Ga", 0.5, 0.5, 0.1153], ["Ga", 0.6667, 0.8333, 0.1153], ["Ga", 0.5, 0.0, 0.1153], ["Ga", 0.6667, 0.3333, 0.1153], ["Ga", 0.8333, 0.6667, 0.1153], ["Ga", 0.8333, 0.1667, 0.1153], ["N", 0.1667, 0.6667, 0.1295], ["N", 0.3333, 1.0, 0.1295], ["N", 0.1667, 0.1667, 0.1295], ["N", 0.3333, 0.5, 0.1295], ["N", 0.5, 0.8333, 0.1295], ["N", 0.5, 0.3333, 0.1295], ["N", 0.6667, 0.6667, 0.1295], ["N", 0.8333, 1.0, 0.1295], ["N", 0.6667, 0.1667, 0.1295], ["N", 0.8333, 0.5, 0.1295], ["N", 0.0, 0.8333, 0.1295], ["N", 1.0, 0.3333, 0.1295], ["Ga", 0.1667, 0.6667, 0.173], ["Ga", 0.3333, 1.0, 0.173], ["Ga", 0.1667, 0.1667, 0.173], ["Ga", 0.3333, 0.5, 0.173], ["Ga", 0.5, 0.8333, 0.173], ["Ga", 0.5, 0.3333, 0.173], ["Ga", 0.6667, 0.6667, 0.173], ["Ga", 0.8333, 1.0, 0.173], ["Ga", 0.6667, 0.1667, 0.173], ["Ga", 0.8333, 0.5, 0.173], ["Ga", 0.0, 0.8333, 0.173], ["Ga", 1.0, 0.3333, 0.173], ["N", 0.0, 0.5, 0.1872], ["N", 0.1667, 0.8333, 0.1872], ["N", 0.0, 0.0, 0.1872], ["N", 0.1667, 0.3333, 0.1872], ["N", 0.3333, 0.6667, 0.1872], ["N", 0.3333, 0.1667, 0.1872], ["N", 0.5, 0.5, 0.1872], ["N", 0.6667, 0.8333, 0.1872], ["N", 0.5, 0.0, 0.1872], ["N", 0.6667, 0.3333, 0.1872], ["N", 0.8333, 0.6667, 0.1872], ["N", 0.8333, 0.1667, 0.1872], ["Ga", 0.0, 0.5, 0.2307], ["Ga", 0.1667, 0.8333, 0.2307], ["Ga", 0.0, 0.0, 0.2307], ["Ga", 0.1667, 0.3333, 0.2307], ["Ga", 0.3333, 0.6667, 0.2307], ["Ga", 0.3333, 0.1667, 0.2307], ["Ga", 0.5, 0.5, 0.2307], ["Ga", 0.6667, 0.8333, 0.2307], ["Ga", 0.5, 0.0, 0.2307], ["Ga", 0.6667, 0.3333, 0.2307], ["Ga", 0.8333, 0.6667, 0.2307], ["Ga", 0.8333, 0.1667, 0.2307], ["N", 0.1667, 0.6667, 0.2449], ["N", 0.3333, 1.0, 0.2449], ["N", 0.1667, 0.1667, 0.2449], ["N", 0.3333, 0.5, 0.2449], ["N", 0.5, 0.8333, 0.2449], ["N", 0.5, 0.3333, 0.2449], ["N", 0.6667, 0.6667, 0.2449], ["N", 0.8333, 1.0, 0.2449], ["N", 0.6667, 0.1667, 0.2449], ["N", 0.8333, 0.5, 0.2449], ["N", 0.0, 0.8333, 0.2449], ["N", 1.0, 0.3333, 0.2449], ["H", 0.3333, 1.0, 0.2675], ["H", 0.1667, 0.1667, 0.2675], ["H", 0.3333, 0.5, 0.2675], ["H", 0.5, 0.8333, 0.2675], ["H", 0.6667, 0.6667, 0.2675], ["H", 0.6667, 0.1667, 0.2675], ["H", 0.8333, 0.5, 0.2675], ["H", 0.0, 0.8333, 0.2675], ["H", 1.0, 0.3333, 0.2675], ["O", 0.0428, 0.1396, 0.8988], ["Tm", 0.0437, 0.7361, 0.9315], ["Tm", 0.664, 0.6745, 0.6979], ["O", 0.4265, 0.9835, 0.9004], ["Tm", 0.4772, 0.0323, 0.7517], ["O", 0.4863, 0.1685, 0.7151], ["O", 0.3474, 0.1605, 0.9618], ["O", 0.0093, 0.6895, 0.712], ["O", 0.8332, 0.3518, 0.7136], ["O", 0.5185, 0.7793, 0.9013], ["O", 0.3295, 0.311, 0.8378], ["O", 0.6745, 0.1925, 0.7657], ["O", 0.0279, 0.9635, 0.7857], ["O", 0.679, 0.3187, 0.9601], ["O", 0.1641, 0.3409, 0.6632], ["O", 0.1518, 0.9971, 0.7139], ["Tm", 0.1473, 0.4655, 0.9349], ["O", 0.4902, 0.4547, 0.7845], ["Tm", 0.7193, 0.5069, 0.9338], ["O", 0.2586, 0.5725, 0.7859], ["Tm", 0.6625, 0.1531, 0.8123], ["O", 0.1595, 0.8292, 0.6633], ["O", 0.0092, 0.2127, 0.7214], ["Tm", 0.4971, 0.1661, 0.9314], ["Tm", 0.0205, 0.3823, 0.8164], ["Tm", 0.6558, 0.7031, 0.8673], ["O", 0.1905, 0.6727, 0.9136], ["Tm", 0.1578, 0.1771, 0.6932], ["Tm", 0.3806, 0.8272, 0.9366], ["O", 0.9723, 0.4761, 0.9573], ["O", 0.6441, 0.5164, 0.8476], ["Ga", 0.1661, 0.6864, 0.6928], ["O", 0.2681, 0.7984, 0.85], ["O", 0.8375, 0.0582, 0.7858], ["Tm", 0.2974, 0.0271, 0.8711], ["O", 0.4029, 0.1632, 0.7711], ["Tm", 0.6766, 0.8785, 0.8087], ["O", 0.5138, 0.9253, 0.7914], ["Tm", 0.3263, 0.0148, 0.6866], ["O", 0.6835, 1.0, 0.8455], ["Tm", 0.8314, 0.0329, 0.7374], ["O", 0.5454, 0.4887, 0.9609], ["O", 0.9895, 0.9912, 0.9594], ["Tm", 0.3065, 0.7667, 0.8034], ["Tm", 0.4668, 0.3338, 0.74], ["O", 0.6851, 0.3682, 0.8053], ["Tm", 0.0411, 0.8333, 0.7503], ["O", 0.1625, 0.5274, 0.7113], ["Tm", 0.012, 0.7939, 0.8165], ["O", 0.4982, 0.0088, 0.663], ["O", 0.6564, 0.825, 0.6657], ["Tm", 0.4809, 0.878, 0.8664], ["O", 0.3319, 0.6335, 0.9602], ["O", 0.3028, 0.4625, 0.9076], ["O", 0.3339, 0.1962, 0.8994], ["O", 0.0085, 0.1793, 0.8393], ["Ga", 0.024, 0.1121, 0.8014], ["O", 0.8167, 0.6738, 0.663], ["O", 0.1882, 0.4758, 0.8485], ["O", 0.2116, 0.8295, 0.9618], ["Tm", 0.8065, 0.4123, 0.7586], ["Tm", 0.1112, 0.6018, 0.8711], ["O", 0.9768, 0.4026, 0.7722], ["Tm", 0.219, 0.3108, 0.8745], ["O", 0.0067, 0.0274, 0.6622], ["O", 0.1761, 0.8258, 0.7845], ["O", 0.5093, 0.5202, 0.6654], ["O", 0.817, 0.906, 0.8892], ["Tm", 0.181, 0.1457, 0.9369], ["O", 0.6404, 0.0088, 0.7206], ["Tm", 0.8216, 0.5109, 0.6888], ["O", 0.9113, 0.5912, 0.896], ["Tm", 0.6622, 0.1803, 0.6898], ["O", 0.1638, 0.3096, 0.9601], ["O", 0.6977, 0.312, 0.9056], ["O", 0.8648, 0.6751, 0.9595], ["O", 0.3186, 0.6808, 0.6646], ["Tm", 0.3523, 0.491, 0.8146], ["Ga", 0.8326, 0.3136, 0.935], ["Tm", 0.6982, 0.5699, 0.8021], ["O", 0.831, 0.2859, 0.8432], ["O", 0.4966, 0.708, 0.834], ["Tm", 0.9868, 0.852, 0.6835], ["O", 0.6416, 0.8071, 0.9593], ["Tm", 0.5009, 0.8425, 0.6914], ["O", 0.9668, 0.3444, 0.903], ["Tm", 0.7775, 0.4399, 0.8626], ["O", 0.8514, 0.8539, 0.7214], ["O", 0.8844, 0.6519, 0.7769], ["Tm", 0.4541, 0.2613, 0.8121], ["Tm", 0.8692, 0.1528, 0.8724], ["O", 0.1127, 0.928, 0.9083], ["O", 0.6748, 0.4959, 0.7246], ["O", 0.9728, 0.5789, 0.8352], ["Tm", 0.9921, 0.3454, 0.6863], ["O", 0.4921, 0.6728, 0.7159], ["O", 0.324, 0.8485, 0.7147], ["Tm", 0.8116, 0.963, 0.9374], ["O", 0.6766, 0.3435, 0.6621], ["O", 0.5111, 0.0154, 0.9596], ["Ga", 0.0031, 0.9636, 0.883], ["O", 0.3106, 0.1727, 0.6632], ["Tm", 0.155, 0.412, 0.7513], ["Tm", 0.4881, 0.6063, 0.9326], ["O", 0.4747, 0.1076, 0.8385], ["O", 0.3005, 0.3554, 0.7222], ["O", 0.0934, 0.9579, 0.8496], ["O", 0.7876, 0.7757, 0.8243], ["O", 0.8248, 0.1555, 0.9544], ["O", 0.6373, 0.5949, 0.9056], ["Tm", 0.3381, 0.513, 0.6879], ["O", 0.8248, 0.1791, 0.6632], ["O", 0.1473, 0.2963, 0.791], ["O", 0.0041, 0.5257, 0.6635]]}, "definitions": "The barrier for holes is the channel's valence edge less the insulator's, and that for electrons is the insulator's conduction edge less the channel's. By our own rule, the glass's valence edge passes over one filled level for every 20 anions, which in oxides usually puts it 0.2 to 0.7 eV under the highest, and with nitrogen can put it further. Its conduction edge passes over up to as many empty levels that are spread over fewer than ten atoms.", "run_times": ["r²SCAN and HSE06 on the channel's crystal in our DFT code (4 atoms): 11 s on 16 vCPUs (Intel Xeon).", "melt, quench and vibrations of the glass with PET-MAD, 6 runs (100 atoms): 1,895 to 3,968 s each on 4 vCPUs (AMD EPYC).", "r²SCAN relaxation of the glass in our DFT code, 6 runs (100 atoms): 242 to 997 s each on 16 vCPUs (AMD EPYC, Intel Xeon).", "levels of the glass in our DFT code, once with HSE06 and twice with dielectric-dependent PBE0, 6 runs (100 atoms): 244 to 625 s each on 16 vCPUs (AMD EPYC, Intel Xeon).", "melt and quench of the insulator on the channel with PET-MAD, 10 runs (282 atoms): 1,004 to 2,566 s each on 16 vCPUs (AMD EPYC, Intel Xeon).", "r²SCAN relaxation of the stack in our DFT code, 10 runs (372 atoms): 448 to 1,087 s each on 16 vCPUs (AMD EPYC, Intel Xeon)."]}